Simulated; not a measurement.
{"formula": "Sr2Rh4Sn3Sb", "space_group": "P-4m2", "property": "surface energy and work function", "of": {"face": "(0 0 1)", "terminations": ["half a plane of Sr, with Sn at 1.28 Å beneath it as cut", "half a plane of Sr, with Rh at 1.36 Å beneath it as cut"]}, "method": {"name": "r²SCAN on a slab", "program": "dft", "known_error": "In our r²SCAN tests, work functions were 0.2 eV too low on average and up to 0.7 (37 faces of 16 crystals), and five elements' mean surface energies within 21% of measurement; compounds' are untested."}, "notes": ["The surface stress is rough: in our test on one face of a metal, it went from 0.8 to 1.9 N/m with the mesh and the thickness.", "The cut leaves half of one plane on each side, and a face that ends in a whole plane can have very different values.", "The cut breaks 19.1 Sr–Rh (3.47 to 3.51 Å), 14.4 Sr–Sn (3.48 to 3.53 Å), 4.8 Rh–Sn (2.65 Å) and 4.8 Sr–Sb (3.53 Å) bonds per nm², for the two new faces together.", "The slab's two sides differ, so its energy and stress are their means, and any pair of numbers is in the order of the terminations.", "The slab is bare and stoichiometric. A learned potential (PET-OMat) chose its cut and starting positions, from which r²SCAN relaxed it, with its middle held. A reconstruction may have been missed, and no other thickness was tried.", "The values leave out spin–orbit coupling."], "structure": {"cell": {"a": 4.571, "c": 10.619}, "sites": [["Sr", "2g", 0, 0.5, 0.2461], ["Rh", "1a", 0, 0, 0], ["Rh", "1b", 0.5, 0.5, 0], ["Rh", "2g", 0, 0.5, 0.6256], ["Sn", "1c", 0.5, 0.5, 0.5], ["Sn", "2g", 0, 0.5, 0.8747], ["Sb", "1d", 0, 0, 0.5]], "relaxed_in": "r²SCAN", "starting_structure": "a calculated one from the Alexandria database", "slab": {"atoms": 20, "thickness_A": 10.6, "surface_cell": {"a": 6.46, "b": 6.46, "gamma": 90.0}}}, "values": {"mean_surface_energy_J_per_m2": 1.06, "work_function_eV": [2.49, 2.45], "mean_tensile_surface_stress_averaged_over_directions_N_per_m": 1.0, "outer_atoms_move_out_from_slab_middle_A": [{"Sr": -0.34}, {"Sr": -0.21}]}, "ground_state": {"method": "r²SCAN", "program": "dft", "energy_above_hull_meV_per_atom": 17, "magnetic_order": "none"}, "notes_on_the_results": {"notes": ["Another cut of this face gives 1.11 J/m², as the mean of its two sides."]}, "run_times": {"this_property": ["The learned potential PET-OMat, first guess at the structure, which DFT may not use (10 atoms): 9 s on 4 vCPUs (Intel Xeon).", "The learned potential PET-OMat, screening and relaxations of candidate slabs, 3 runs (at most 112 atoms): from 47 s (1 face) to 6.0 min (13 faces) on 16 vCPUs (AMD EPYC), summing to 8.2 min.", "r²SCAN relaxation in a fixed cell, 6 runs (cell with vacuum): from 20 s (10 atoms, 64 k-points, 4 steps) to 3.0 min (60 atoms, 16 k-points, 5 steps) on 16 vCPUs, summing to 10 min.", "r²SCAN single point, 10 runs: from 22 s (10 atoms, 1,008 k-points) to 4.3 min (60 atoms, 30 k-points, cell with vacuum) on 16 vCPUs (Intel Xeon), summing to 15 min.", "r²SCAN single point (10 atoms, 144 k-points, cell with vacuum): 68 s on 4 vCPUs (Intel Xeon).", "Together these used 9.0 vCPU-hours.", "These runs were for 6 cuts of its faces together."]}}